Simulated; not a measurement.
{"material": "amorphous SiO₂/largely crystalline HfO₂ with an oxide layer of 50% Na and 50% Nb", "family": "dipole layers between amorphous silica and largely crystalline hafnia", "design": {"dopant": "Na", "codopant": "Nb", "share": 50}, "added_cations_1e14_per_cm2": {"Na": 3.63, "Nb": 3.63}, "method": "Learned potentials made this structure. NEP89 quenched the two films, and PET-MAD relaxed them, and then, with every mass set to 25 u, melted the middle of the stack at 5000 K, held it at 3200 K for 4.5 ps, cooled it to 1400 K in 9 ps and then to 100 K, and relaxed it. r²SCAN at 500 eV (PAW, Γ point, dipole correction) then relaxed it for up to 12 steps, towards 0.12 eV/Å. Atoms tagged 0 stayed where the potentials put them, and those tagged 2 moved as one body. The undoped stacks' and crystalline oxides' values were calculated beforehand in the DFT code, with the same PAW files. A threshold shift is the vacuum step of a blank, which is the same stack with a layer of HfO₂, less this stack's.", "check_against_measurements": "This method missed its check: for six elements, differences between mean shifts were 0.32 V off, where 0.25 was allowed and predicting no change gives 0.44. That supports a large change's direction, and not its size. The other quantities are unchecked. No measured shift was compared for Na. No measured shift was compared for Nb.", "limits": "There is no silicon channel, gate metal or fixed charge, and the layer was put at the interface by hand. The potentials have no explicit long-range electrostatics. PET-MAD's energies favour large dipoles more than r²SCAN's do, so it probably exaggerates differences between layers. The slab's free faces can set its gap. The melt's height is fixed by an assumed volume for each oxide, which the added thickness mostly repeats.", "note": "This is one small glass. Its step scatters from glass to glass by 0.6 to 1.2 V, depending on the layer, so only the mean of many is a prediction. A state's shares are as the DFT code divides it among the atoms, and another division would give other shares.", "zero_of_the_shifts": "The blank only adds HfO₂ to HfO₂, which should shift nothing, yet its vacuum step lies 0.26 ± 0.05 V from that of the stack with no layer, for an unknown cause. So the zero of these shifts is unsure by about that much, and those from the blank were mostly more negative than the measured ones.", "threshold_shift_of_all_cells_V": {"mean": -1.181, "standard_error": 0.086, "cells": 126, "mean_from_the_stack_with_no_layer": -0.92}, "r2SCAN": {"vacuum_step_hafnia_less_silica_eV": 1.837, "slab_gap_eV": 2.492, "highest_filled_state_shares": {"O": 0.94, "Si": 0.0, "Hf": 0.05, "Nb": 0.0, "Na": 0.0}, "lowest_empty_state_shares": {"O": 0.3, "Si": 0.01, "Hf": 0.03, "Nb": 0.65, "Na": 0.01}, "threshold_shift_V": -2.291, "largest_force_left_eV_per_angstrom": 0.195, "dopants": {"Na": {"effective_coordination_number": 4.09, "oxygen_bond_angstrom": 2.32, "share_of_its_oxygens_on_Si": 0.62, "share_of_its_oxygens_on_Hf": 0.5}, "Nb": {"effective_coordination_number": 4.26, "oxygen_bond_angstrom": 1.894, "share_of_its_oxygens_on_Si": 0.33, "share_of_its_oxygens_on_Hf": 0.61}}, "Si_O_Si_bridges": 40, "oxygens_on_one_Si": 15, "O_O_bonds": 0}, "structure_from_the_learned_potentials": {"cell_angstrom": [10.5, 10.5, 29.0], "elements": "O O Si Si Si O O O Si O O Si O O Si O Si O Si Si O O O O O Si O Si O O O O Si O Si Si O O Si O O O O Si O O O O O O Si O O Si O O O O O O Si O Si O Si Si O O O Si Si O O O O O O O Hf O O Hf O Hf O Hf Hf O Hf O Hf Hf O O Hf O O O Hf O O O O O O Hf O O Hf O O Hf O O Hf O Hf O Hf O Hf Hf Hf O Hf O Hf O O O Hf O O O O O O O O O Hf O O Hf Nb O O Na O Nb O Nb O O Nb Na O O O Na O O O Na", "tags": "11100011100110011011101000011110000000100010011110101111001111101011100022111121112122111221121122212221122111211111211112212211121212112211111211111111111111111111", "positions_angstrom": [[3.369, 7.7, 11.154], [9.344, 1.934, 9.99], [9.883, 7.014, 12.417], [5.177, 0.056, 6.87], [10.236, 8.836, 7.256], [8.065, 0.122, 8.57], [2.453, 4.178, 12.401], [1.568, 1.898, 10.367], [6.477, 2.825, 11.309], [1.141, 4.42, 7.65], [4.697, 5.555, 5.69], [1.454, 4.894, 11.347], [10.476, 1.461, 12.35], [2.021, 5.082, 5.285], [1.091, 3.98, 6.084], [0.92, 8.674, 11.108], [3.228, 10.303, 14.242], [6.965, 6.523, 6.833], [8.334, 0.658, 10.071], [6.195, 5.463, 9.386], [0.959, 6.744, 9.071], [5.476, 10.496, 8.433], [7.64, 6.272, 9.198], [4.266, 1.364, 6.471], [8.49, 2.088, 6.841], [3.159, 6.142, 5.816], [2.283, 10.496, 5.5], [5.315, 0.287, 9.975], [8.811, 6.013, 13.107], [4.134, 1.424, 10.035], [5.265, 6.634, 9.951], [9.384, 10.019, 6.46], [2.674, 8.983, 6.014], [4.204, 9.258, 6.591], [2.622, 1.268, 6.484], [8.585, 3.684, 6.497], [8.774, 4.814, 7.677], [2.877, 6.382, 7.403], [2.608, 0.975, 9.597], [6.706, 0.15, 6.264], [2.934, 7.616, 5.132], [1.292, 8.655, 6.845], [9.846, 8.398, 13.251], [8.154, 0.487, 6.991], [1.854, 2.555, 5.905], [8.595, 10.2, 11.276], [2.41, 4.919, 9.961], [2.238, 7.335, 17.775], [6.464, 4.181, 10.406], [9.471, 7.399, 7.064], [5.67, 7.056, 16.559], [7.084, 4.106, 5.906], [5.382, 9.389, 10.779], [0.112, 2.254, 10.993], [6.658, 1.343, 10.393], [3.894, 2.975, 17.137], [10.009, 3.853, 5.651], [5.543, 4.683, 8.053], [2.811, 1.366, 13.855], [9.468, 7.256, 10.794], [0.158, 7.933, 9.875], [0.826, 6.173, 12.113], [2.461, 8.996, 11.382], [2.164, 1.002, 8.043], [5.007, 7.74, 11.161], [2.068, 5.464, 8.466], [0.175, 3.895, 11.071], [2.718, 9.958, 10.094], [5.148, 2.616, 12.171], [8.352, 6.4, 7.696], [6.032, 5.204, 6.58], [10.206, 9.215, 8.837], [9.437, 3.379, 22.224], [1.931, 10.24, 21.605], [10.009, 1.775, 20.406], [4.111, 3.765, 14.635], [4.864, 10.311, 14.408], [10.371, 0.458, 14.918], [3.374, 8.64, 22.054], [10.034, 3.608, 18.253], [7.764, 4.591, 20.216], [8.158, 5.494, 15.081], [10.016, 8.724, 23.868], [5.929, 3.818, 20.668], [1.962, 1.645, 23.53], [3.143, 1.604, 21.867], [9.558, 10.4, 13.237], [5.128, 5.786, 20.934], [5.564, 3.888, 16.735], [4.191, 3.422, 22.02], [8.748, 1.461, 22.019], [0.587, 0.092, 19.919], [7.951, 7.102, 18.609], [6.872, 4.796, 22.764], [5.936, 0.079, 20.912], [5.277, 9.34, 19.333], [9.828, 7.074, 21.983], [7.274, 7.787, 23.795], [5.999, 6.66, 22.843], [2.221, 10.142, 18.433], [9.942, 10.215, 21.728], [1.566, 3.596, 21.73], [2.043, 8.692, 23.684], [6.916, 1.988, 21.132], [9.099, 3.167, 14.829], [0.688, 6.966, 23.443], [1.785, 6.855, 21.745], [7.686, 9.298, 20.023], [6.275, 7.559, 19.847], [2.271, 5.013, 19.857], [1.954, 5.071, 23.753], [3.248, 1.604, 18.32], [10.179, 5.242, 20.36], [1.931, 6.86, 15.048], [8.881, 8.912, 18.374], [2.005, 1.83, 19.972], [8.781, 5.283, 21.985], [7.754, 0.48, 13.954], [0.661, 3.516, 19.861], [10.006, 5.704, 15.715], [8.8, 5.141, 18.553], [3.085, 5.216, 22.044], [0.574, 3.428, 23.424], [5.303, 7.018, 18.17], [8.444, 8.583, 22.39], [9.958, 1.463, 23.712], [1.316, 6.804, 19.646], [0.029, 8.588, 19.604], [7.077, 7.108, 15.682], [7.441, 10.377, 22.388], [3.709, 8.745, 18.178], [9.978, 5.254, 23.765], [6.395, 1.898, 15.874], [5.458, 8.431, 21.606], [7.51, 6.969, 21.396], [4.514, 1.419, 20.085], [4.004, 6.807, 23.105], [4.369, 0.064, 22.291], [0.032, 6.25, 18.134], [3.054, 8.107, 20.078], [0.805, 0.07, 16.577], [9.954, 0.178, 18.188], [7.353, 9.769, 16.942], [0.75, 10.313, 23.318], [3.588, 2.929, 13.236], [2.452, 9.832, 15.546], [7.616, 4.693, 16.926], [3.901, 6.366, 14.101], [4.95, 5.701, 16.079], [0.787, 7.007, 16.387], [5.719, 3.831, 18.725], [7.597, 2.452, 14.281], [2.74, 9.571, 12.85], [10.298, 8.622, 16.619], [5.884, 10.492, 16.144], [6.824, 8.609, 13.724], [4.574, 0.29, 17.372], [4.925, 8.496, 16.289], [5.605, 7.321, 12.533], [0.372, 3.422, 16.212], [7.737, 2.834, 12.277], [6.689, 4.11, 14.515], [1.555, 1.789, 17.173], [8.623, 4.931, 11.069]]}, "structure_after_r2SCAN": {"cell_angstrom": [10.5, 10.5, 29.0], "elements": "O O Si Si Si O O O Si O O Si O O Si O Si O Si Si O O O O O Si O Si O O O O Si O Si Si O O Si O O O O Si O O O O O O Si O O Si O O O O O O Si O Si O Si Si O O O Si Si O O O O O O O Hf O O Hf O Hf O Hf Hf O Hf O Hf Hf O O Hf O O O Hf O O O O O O Hf O O Hf O O Hf O O Hf O Hf O Hf O Hf Hf Hf O Hf O Hf O O O Hf O O O O O O O O O Hf O O Hf Nb O O Na O Nb O Nb O O Nb Na O O O Na O O O Na", "tags": "11100011100110011011101000011110000000100010011110101111001111101011100022111121112122111221121122212221122111211111211112212211121212112211111211111111111111111111", "positions_angstrom": [[3.512, 7.732, 11.248], [9.386, 1.922, 9.895], [10.086, 7.034, 12.341], [5.177, 0.056, 6.87], [10.236, 8.836, 7.256], [8.065, 0.122, 8.57], [2.388, 3.983, 12.292], [1.566, 1.783, 10.376], [6.582, 2.853, 11.28], [1.141, 4.42, 7.65], [4.697, 5.555, 5.69], [1.515, 4.847, 11.276], [10.426, 1.606, 12.328], [2.021, 5.082, 5.285], [1.091, 3.98, 6.084], [1.066, 8.711, 11.075], [3.632, 10.416, 14.108], [6.965, 6.523, 6.833], [8.385, 0.648, 10.072], [6.215, 5.477, 9.374], [1.014, 6.758, 9.043], [5.476, 10.496, 8.433], [7.661, 6.303, 9.192], [4.266, 1.364, 6.471], [8.49, 2.088, 6.841], [3.159, 6.142, 5.816], [2.283, 10.496, 5.5], [5.361, 0.31, 9.978], [9.014, 6.025, 12.978], [4.156, 1.427, 10.036], [5.262, 6.661, 9.859], [9.384, 10.019, 6.46], [2.674, 8.983, 6.014], [4.204, 9.258, 6.591], [2.622, 1.268, 6.484], [8.585, 3.684, 6.497], [8.774, 4.814, 7.677], [2.877, 6.382, 7.403], [2.649, 0.936, 9.589], [6.706, 0.15, 6.264], [2.934, 7.616, 5.132], [1.292, 8.655, 6.845], [10.027, 8.403, 13.199], [8.154, 0.487, 6.991], [1.854, 2.555, 5.905], [8.706, 10.209, 11.274], [2.498, 4.908, 9.912], [2.933, 7.528, 17.47], [6.561, 4.194, 10.346], [9.471, 7.399, 7.064], [6.333, 7.172, 16.327], [7.084, 4.106, 5.906], [5.482, 9.401, 10.743], [0.121, 2.286, 10.922], [6.71, 1.351, 10.377], [4.521, 3.1, 16.892], [10.009, 3.853, 5.651], [5.543, 4.683, 8.053], [3.102, 1.494, 14.021], [9.581, 7.301, 10.757], [0.262, 7.974, 9.86], [0.99, 6.184, 11.999], [2.62, 9.049, 11.344], [2.164, 1.002, 8.043], [5.143, 7.757, 11.113], [2.068, 5.464, 8.466], [0.204, 3.928, 10.879], [2.836, 9.885, 9.949], [5.247, 2.707, 12.112], [8.352, 6.4, 7.696], [6.032, 5.204, 6.58], [10.206, 9.215, 8.837], [10.16, 3.574, 21.976], [2.654, 10.435, 21.357], [10.723, 1.97, 20.149], [4.185, 4.154, 14.432], [5.248, 10.486, 14.113], [10.822, 0.538, 14.757], [4.097, 8.835, 21.806], [10.78, 3.8, 17.996], [8.496, 4.75, 19.982], [8.786, 5.487, 15.006], [10.739, 8.919, 23.621], [6.676, 4.012, 20.553], [2.685, 1.84, 23.282], [3.866, 1.799, 21.619], [9.802, 10.427, 13.258], [5.865, 6.013, 20.693], [6.204, 4.014, 16.698], [4.914, 3.617, 21.772], [9.471, 1.656, 21.771], [1.288, 0.276, 19.699], [8.638, 7.24, 18.375], [7.595, 4.991, 22.516], [6.657, 0.249, 20.66], [5.972, 9.517, 19.074], [10.551, 7.269, 21.735], [7.997, 7.982, 23.547], [6.722, 6.855, 22.596], [2.872, 10.3, 18.208], [10.665, 10.41, 21.481], [2.29, 3.791, 21.482], [2.766, 8.887, 23.436], [7.625, 2.17, 20.887], [9.559, 3.347, 14.669], [1.411, 7.161, 23.196], [2.508, 7.051, 21.497], [8.373, 9.471, 19.779], [6.948, 7.718, 19.617], [2.996, 5.214, 19.6], [2.677, 5.266, 23.505], [3.949, 1.7, 18.082], [10.903, 5.434, 20.103], [2.437, 6.975, 14.7], [9.573, 9.036, 18.172], [2.711, 2.016, 19.716], [9.504, 5.479, 21.737], [8.037, 0.487, 14.04], [1.395, 3.698, 19.614], [10.611, 5.878, 15.504], [9.539, 5.308, 18.354], [3.808, 5.412, 21.797], [1.297, 3.623, 23.176], [5.967, 7.238, 17.919], [9.167, 8.778, 22.142], [10.681, 1.658, 23.464], [2.046, 6.987, 19.398], [0.728, 8.75, 19.368], [7.753, 7.162, 15.503], [8.164, 10.572, 22.14], [4.402, 8.931, 17.925], [10.701, 5.449, 23.517], [6.948, 2.044, 15.794], [6.181, 8.627, 21.359], [8.231, 7.163, 21.146], [5.198, 1.545, 19.817], [4.727, 7.002, 22.857], [5.092, 0.259, 22.044], [0.77, 6.416, 17.874], [3.768, 8.293, 19.807], [1.394, 0.244, 16.399], [10.596, 0.334, 17.995], [7.941, 9.866, 16.713], [1.473, 10.508, 23.07], [3.729, 3.042, 13.222], [2.942, 9.776, 15.396], [8.26, 4.75, 16.823], [4.468, 6.445, 14.057], [5.603, 5.8, 15.926], [1.452, 7.21, 16.15], [6.311, 4.011, 18.633], [8.017, 2.584, 14.209], [2.956, 9.856, 12.679], [10.888, 8.767, 16.402], [6.536, 10.524, 15.789], [7.481, 8.232, 13.438], [5.185, 0.364, 17.027], [5.618, 8.591, 15.898], [5.893, 7.257, 12.373], [1.061, 3.614, 15.942], [7.891, 2.845, 12.168], [7.11, 4.185, 14.407], [2.21, 1.923, 16.917], [8.671, 5.003, 11.018]]}, "run_times": ["melt and quench of 2 cells with the learned potential PET-MAD, 64 runs (164 atoms): 2,143 to 8,063 s each on 4 vCPUs (AMD EPYC, Intel Xeon).", "r²SCAN relaxation, 127 runs (164 atoms): 98 to 1,112 s each on 16 vCPUs (AMD EPYC, Intel Xeon).", "HSE06 single point, 3 runs (164 atoms): 463 to 929 s each on 16 vCPUs (AMD EPYC, Intel Xeon)."]}